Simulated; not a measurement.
{"formula": "Rb2Hg2SnTe4", "space_group": "C2/m", "property": "doping limits", "method": {"name": "r²SCAN+rVV10 supercells of the charged native defects, at one k-point, corrected for their size, and set against HSE06's band edges", "program": "VASP 6.6.1, with our DFT code for the band edges and the permittivity, and pydefect 0.10.1 for the correction", "known_error": "Where two crystals' limits differed by 0.75 eV or more, the one with the lower value had reached the higher measured carrier density in 26 of 26 p-type pairs, mostly against three oxides, and 36 of 47 n-type ones, and in wide gaps the limits can be too hopeful by 0.7 eV or more."}, "notes": ["A limit is the Fermi level at which the first of these native defects costs nothing, and says nothing of whether a dopant dissolves or is shallow."], "caution": "The crystal's structure or ground state is in some doubt; see the notes after the results.", "values": {"host_band_gap_eV": 0.75, "p_type_limit_above_valence_band_eV": null, "n_type_limit_below_conduction_band_eV": 0.36, "growth_for_these_limits": "the best for each doping"}, "structure": {"cell": {"a": 17.044, "b": 4.646, "c": 8.559, "beta": 109.46}, "sites": [["Rb", "4i", 0.1297, 0, 0.5712], ["Hg", "4i", 0.334, 0, 0.0225], ["Sn", "2a", 0, 0, 0], ["Te", "4i", 0.2006, 0, 0.1894], ["Te", "4i", 0.4922, 0, 0.2533]], "relaxed_in": "r²SCAN+rVV10", "starting_structure": "a calculated one from the Alexandria database"}, "ground_state": {"method": "r²SCAN+rVV10", "program": "our DFT code", "energy_above_hull_meV_per_atom": 28, "magnetic_order": "none"}, "notes_on_the_results": {"notes": ["The limits are from vacancies of Rb, Hg, Sn and Te; interstitial Rb, Hg, Sn and Te; the antisites Te on Rb, Te on Hg, Te on Sn, Rb on Te, Hg on Te, Hg on Rb, Sn on Rb, Sn on Hg, Rb on Hg, Rb on Sn and Sn on Te. Net charges are in brackets, with any spin. With its electrons paired, each is taken at its usual charges, or, if it has none, at growing charges of both signs, up to one that is too great for it, and beyond 4 only as far as its ions' full charges lead. Unpaired electrons are tried where one of those states has a level for them. A listed state needn't be the defect's stable one anywhere in the gap, and at a high charge may include carriers that the host traps beside it. The supercell has 54 atoms, and its images lie 12.1 Å apart. There, at one mean-value k-point, away from Γ, VASP relaxed 77 defect structures with PBEsol, and then, with r²SCAN+rVV10, each defect's best at each charge that it held. A relaxation stops, often at its first step in the second functional, once it is predicted to gain under 4 meV more in the first or 8 meV in the second, and that gain is counted. One that runs out of steps may have up to 50 meV left. The size correction (after Kumagai and Oba) uses a static permittivity of 11 to 76 by axis.", "Aligned by the mean electrostatic potential, HSE06's valence-band top lies 0.16 eV below r²SCAN+rVV10's, and its conduction-band bottom 0.25 eV above r²SCAN+rVV10's, whose gap is 0.34 eV with the supercell's settings. These values leave out spin–orbit coupling, which hardly changes the ground state's gap. The chemical potentials are bounded by the crystal's competing phases, calculated in our DFT code with r²SCAN+rVV10 at 0 K. Any lower form of its own formula is ignored. These energies put the crystal 28 meV per atom above its competing phases of other formulas, which is within the functional's error, so it is taken as level with them, which narrows the chemical potentials' range or fixes them.", "p-type limit: not settled, since the whole cell rearranged around Te on Sn (2+) and one form of Hg on Rb (+), which might pin first. The structures that did settle put it at −0.05 eV or more, counted from the valence-band top into the gap. Only with the Fermi level at that value would Hg on Te (2+) and Sn on Hg (2+) cost nothing. This is with chemical potentials, counted from the elements at 0 K, of −2.03 eV for Rb, 0.00 eV for Hg, −0.23 eV for Sn and −0.33 eV for Te, in equilibrium with elemental Hg, solid Rb₂HgSnTe₄ from the Materials Project and solid Rb₂Hg₃Te₄ from the Materials Project.", "In that growth, with the Fermi level at the valence-band top, the formation energies, in the order in which the donors would pin it, are 0.11 eV for Hg on Te (2+), 0.11 eV for Sn on Hg (2+), 0.21 eV for Sn on Rb (3+), 0.23 eV for interstitial Hg (2+), 0.32 eV for the Te vacancy (2+), 0.22 eV for Sn on Rb (+), 0.85 eV for Rb on Te (3+), 0.57 eV for interstitial Sn (2+), 0.29 eV for Sn on Hg (+, spin 1/2), 1.40 eV for Te on Hg (4+), 1.10 eV for Te on Rb (3+), 0.37 eV for Hg on Rb (+), 0.86 eV for Te on Rb (2+, spin 1/2), 0.44 eV for Hg on Te (+, spin 1/2), 1.44 eV for Te on Hg (3+, spin 1/2), 1.16 eV for Te on Hg (2+), 0.65 eV for Te on Rb (+), 0.75 eV for Rb on Te (+), 1.28 eV for Te on Hg (+, spin 1/2) and 1.42 eV for interstitial Rb (+). Where a defect costs more at a greater charge, by these energies it never takes that charge with the Fermi level in the gap. Hg on Te (2+) has 2 Hg at 2.99 to 3.88 Å, 2 Sn at 3.06 Å and 2 Rb at 4.12 Å, where Te had 1 Hg at 2.76 Å, 2 Sn at 3.21 Å and 4 Rb at 3.75 Å (of which 2 Rb are now 4.24 to 4.27 Å away), and lies 0.6 Å off the site.", "n-type limit: 0.36 eV, counted from the conduction-band bottom into the gap. With the Fermi level there, the Sn vacancy (2−) costs nothing. This is with chemical potentials, counted from the elements at 0 K, of −1.88 eV for Rb, 0.00 eV for Hg, −0.13 eV for Sn and −0.44 eV for Te, in equilibrium with elemental Hg, solid Rb₂HgSnTe₄ from the Materials Project, solid SnTe from the Materials Project and solid Rb₃SnTe₃ (structure by analogy). The limit depends on how stable solid Rb₃SnTe₃ really is, for which only a predicted structure was used.", "In that growth, with the Fermi level at the conduction-band bottom, the formation energies, in the order in which the acceptors would pin it, are −0.73 eV for the Sn vacancy (2−), −0.55 eV for the Hg vacancy (2−), 0.02 eV for the Te vacancy (2−), 0.05 eV for Rb on Sn (−), 0.54 eV for Te on Rb (3−), 0.36 eV for Sn on Te (2−), 0.23 eV for the Rb vacancy (−), 0.23 eV for the Hg vacancy (−, spin 1/2), 0.90 eV for Te on Rb (2−, spin 1/2), 0.59 eV for the Te vacancy (−, spin 1/2), 0.88 eV for Rb on Hg (−), 0.94 eV for Sn on Te (−, spin 1/2), 2.20 eV for interstitial Te (2−) and 1.15 eV for Te on Rb (−). Around the Sn vacancy (2−), one Hg atom nearby moves 1.7 Å towards the site, and then has 4 Te at 2.75 to 3.08 Å, while 3 other Hg atoms move 1.6 to 1.7 Å.", "Interstitial Sn (4+), interstitial Sn (3+), Hg on Te (4+) and Hg on Te (3+) are left out, since each doesn't hold that charge here, and takes electrons from the valence band or from distant atoms. Interstitial Te (−), Rb on Te (−), Hg on Te (2−) and Hg on Te (−) are left out, since each doesn't hold that charge here, and gives electrons to the conduction band or to distant atoms. Whether a defect holds a charge was tested only in PBEsol or r²SCAN, so a state that is left out might be held with the Fermi level between r²SCAN's band edge and HSE06's. A hole or an electron in a wide orbital that is made of a band's own states is taken to move with that band's edge from r²SCAN to HSE06. The formation energies above include that change, which is 0.32 eV for Te on Rb (3+), 0.16 eV for Te on Rb (2+, spin 1/2), 0.16 eV for Te on Hg (3+, spin 1/2), 0.16 eV for the Hg vacancy (−, spin 1/2) and 0.49 eV for interstitial Te (2−).", "The remaining notes are on the crystal's structure and ground state.", "In r²SCAN+rVV10, a gap as narrow as this crystal's is often half the real one, or less."]}, "run_times": {"this_property": ["Our DFT code, r²SCAN single point, 2 runs (9 atoms): 14 s (36 k-points) and 34 s (135 k-points) on 4 vCPUs (Intel Xeon).", "Our DFT code, r²SCAN single point with band energies, 2 runs (9 atoms, 80 k-points): 13 s (bands at 63 k-points) and 17 s (bands at 142 k-points) on 16 vCPUs (Intel Xeon).", "Our DFT code, r²SCAN single point with band energies, 2 runs (9 atoms, 80 k-points): 36 s (bands at 4 k-points) and 46 s (bands at 30 k-points) on 4 vCPUs (Intel Xeon).", "Our DFT code, HSE06 single point with band energies (9 atoms, 72 k-points, bands at 7 k-points): 3.4 min on 32 vCPUs (Intel Xeon).", "Our DFT code, r²SCAN DFPT Γ-point phonons, permittivity and Born charges with their ground state (9 atoms, 80 k-points, 640-point k-mesh for the density and further k-points of its own for the field's response): 5.3 min on 16 vCPUs (Intel Xeon).", "Our DFT code, r²SCAN DFPT Γ-point phonons with their ground state (9 atoms, 288 k-points): 3.2 min on 16 vCPUs (Intel Xeon).", "pydefect, finite-size charge corrections, 111 runs: 2 to 5 s each on 4 vCPUs, summing to 5.0 min.", "Its runs, timed or not, include those on the perfect crystal, and any on an element, but not those behind its hull of competing phases."]}}